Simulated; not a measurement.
{"formula": "DyCr6Ge6", "space_group": "Amm2", "property": "surface energy and work function", "of": {"face": "(0 1 0)", "terminations": ["2 Ge, with 2 Cr at 0.75 Å beneath it as cut", "DyCr2Ge2, with 2 Ge at 1.53 Å beneath it as cut"]}, "method": {"name": "r²SCAN on a slab", "program": "our DFT code", "known_error": "In our r²SCAN tests on four faces of Fe and Ni, work functions were 0.25 to 1.0 eV too low, and Fe's mean surface energy matched measurement; other magnets' are untested."}, "notes": ["The slab was started in the crystal's magnetic order, and no other was tried at the face.", "The surface stress is rough: in our test on one face of a metal, it went from 0.8 to 1.9 N/m with the mesh and the thickness.", "The moments are sizes, for each element's outermost atoms, however deep those lie. Each is within a sphere whose radius is about 0.4 of its atom's shortest bond, so a change in that bond at the face changes the value by that alone.", "The cut breaks 18.3 Cr–Ge (2.57 to 2.84 Å), 9.1 Cr–Cr (2.56 to 2.83 Å), 6.9 Dy–Ge (3.02 to 3.16 Å) and 4.6 Dy–Cr (3.38 Å) bonds per nm², for the two new faces together.", "The slab's two sides differ, so its energy and stress are their means, and any pair of numbers is in the order of the terminations.", "The slab is bare and stoichiometric. A learned potential (PET-OMat) chose its cut and starting positions, from which r²SCAN relaxed it, with its middle held. A reconstruction may have been missed, and no other thickness was tried.", "The remaining notes are on the crystal's structure and ground state.", "Dy is calculated as trivalent, with its 4f electrons held in the core, so their moment and levels are left out. Its PAW file is pslibrary's, regenerated with an added f projector that was set by agreement with VASP.", "r²SCAN can give a metal moments that are too large, or that the real one lacks, and can choose the wrong order.", "r²SCAN's large moments on Cr made several metals' volumes over 5% too large in our tests."], "caution": "The crystal's structure or ground state is in some doubt; see the notes after the results.", "values": {"mean_surface_energy_J_per_m2": 1.27, "work_function_eV": [4.68, 3.94], "mean_tensile_surface_stress_averaged_over_directions_N_per_m": 0.4, "outer_atoms_move_out_from_slab_middle_A": [{"Ge": -0.02}, {"Dy": -0.09, "Cr": 0.09, "Ge": -0.08}], "moment_within_spheres_of_topmost_atoms_μB": [{"Cr": 3.09}, {"Cr": 3.52}], "their_moment_within_spheres_in_the_crystal_μB": [{"Cr": 2.75}, {"Cr": 2.82}]}, "structure": {"cell": {"a": 8.279, "b": 9.365, "c": 5.289}, "sites": [["Dy", "2a", 0, 0, 0], ["Cr", "4c", 0.2527, 0, 0.4793], ["Cr", "8f", 0.2507, 0.2437, 0.2618], ["Ge", "4c", 0.3471, 0, 0.9798], ["Ge", "4d", 0, 0.1621, 0.5073], ["Ge", "4e", 0.5, 0.1646, 0.5141]], "relaxed_in": "r²SCAN", "starting_structure": "a calculated one from the Materials Project", "slab": {"atoms": 52, "thickness_A": 18.7, "surface_cell": {"a": 5.29, "b": 8.28, "gamma": 90.0}}}, "ground_state": {"method": "r²SCAN", "program": "our DFT code", "energy_above_hull_meV_per_atom": 0, "magnetic_order_without_4f_moments": "antiferromagnetic"}, "notes_on_the_results": {"notes": ["The remaining notes are on the crystal's structure and ground state.", "The crystal's relaxation began in space group P6/mmm with 13 atoms in the primitive cell, and didn't keep that symmetry.", "A non-collinear magnetic order, of which none was calculated, is likely to be lower."]}, "run_times": {"this_property": ["The learned potential PET-OMat, first guess at the structure, which DFT may not use (26 atoms): 16 s on 4 vCPUs (AMD EPYC).", "The learned potential PET-OMat, screening and relaxations of candidate slabs, 3 runs (at most 96 atoms): from 37 s (1 face) to 99 s (7 faces) on 16 vCPUs, summing to 3.9 min.", "Our DFT code, r²SCAN relaxation in a fixed cell, 4 runs (spin-polarised, cell with vacuum): from 2.6 min (52 atoms, 28 k-points, 6 steps) to 6.6 min (78 atoms, 20 k-points, 7 steps) on 16 vCPUs (AMD EPYC), summing to 22 min.", "Our DFT code, r²SCAN single point, 7 runs (spin-polarised): from 82 s (26 atoms, 539 k-points) to 5.0 min (52 atoms, 66 k-points, cell with vacuum) on 16 vCPUs (AMD EPYC), summing to 23 min.", "Together these used 13 vCPU-hours.", "These runs were for 4 cuts of its faces together."]}}